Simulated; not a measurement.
{"formula": "Sr8In2Sn", "space_group": "Immm", "property": "Bader charges", "method": {"name": "r²SCAN, with Bader's analysis of the density", "program": "our DFT code", "known_error": "In our tests on over 100 crystals, our DFT code's and VASP's mean charges of an element differed by 0.01 e in the median, and by about 0.3 e at most, in perchlorates, where our DFT code's match a calculation with all the electrons."}, "notes": ["Sites are numbered by element in the order of the structure's list, and are given only where an element's atoms differ by 0.05 e or more.", "A Bader charge is not an oxidation state: in a salt it's usually smaller, and in an alloy it also counts how the atoms share the space.", "Our own script averages the atoms' charges, and gives any maximum of the density on a bond between two like atoms of a non-metal or metalloid to those atoms.", "Electrons between the atoms, as in an electride, count as an atom's unless the density has a maximum there.", "The values leave out spin–orbit coupling."], "caution": "The crystal's structure or ground state is in some doubt; see the notes after the results.", "structure": {"cell": {"a": 5.651, "b": 9.043, "c": 16.97}, "sites": [["Sr", "4g", 0, 0.3068, 0], ["Sr", "4i", 0, 0, 0.149], ["Sr", "8l", 0, 0.2208, 0.3421], ["In", "4j", 0.5, 0, 0.3107], ["Sn", "2b", 0, 0.5, 0.5]], "relaxed_in": "r²SCAN", "starting_structure": "a calculated one from the Alexandria database"}, "values": {"mean_charges_e": {"Sr": 1.07, "In": -2.94, "Sn": -2.68}, "charges_of_unlike_sites_e": {"Sr1": 1.0, "Sr2": 0.96, "Sr3": 1.16}, "mean_basin_volumes_Å3": {"Sr": 27.3, "In": 71.8, "Sn": 71.5}}, "ground_state": {"method": "r²SCAN", "program": "our DFT code", "energy_above_hull_meV_per_atom": 98, "magnetic_order": "ferromagnetic", "kind_of_order_is_decided_in_this_method": false}, "notes_on_the_results": {"notes": ["The remaining notes are on the crystal's structure and ground state.", "Another structure of this formula, one from Alexandria in space group C2/m, lies 70 meV per atom below the crystal.", "DFT often gives a metal weak moments that the real one lacks, so this one's may not be real."]}, "run_times": {"this_property": ["Our DFT code, r²SCAN single point with Bader charges (11 atoms, 243 k-points, spin-polarised): 89 s on 16 vCPUs (Intel Xeon)."]}}